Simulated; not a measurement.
{"material": "amorphous Al₆₀Si₂₂Hf₁₈ oxynitride with 46% N", "family": "amorphous high-κ oxides", "design": {"base": "Al", "second": "Hf", "second_percent": 18, "third": "Si", "third_percent": 22, "fourth": null, "fourth_percent": 0, "nitrogen": 46}, "nominal_atomic_percent": {"Al": 25.19, "Hf": 7.56, "N": 26.69, "O": 31.33, "Si": 9.24}, "method": "One cell of this glass, which learned potentials quenched from the melt and DFT then relaxed. One cell's values scatter about the glass's. Springs kept the hot anions from pairing. So fast a quench leaves more disorder than a real glass has, and the composition may really crystallise or unmix. VASP then calculated the cells in r²SCAN+rVV10 at one k-point, without spin. A cell counts as relaxed if no force is over 0.15 eV/Å. A learned potential proposes how the ions follow a strain or a field, and directions in which it slides are pinned. That can leave one cell's modulus a fifth too high. The moduli are Voigt's averages, an upper bound. Neighbours are counted within 1.32 times the cation's usual distance to its three nearest anions, and their means are over the cations. The mean bond length averages each kind of bond's median. The formation energy is from the elements' crystals and molecules, whose runs had their own cutoff and k-meshes, with no correction. The electrons' responses are plain r²SCAN's. The spectrum is of independent electrons on a finer mesh, with the empty bands raised by HSE06's shift. Tauc's line is fitted where α is 30,000 to 200,000 per cm, and no gap is given where it ends well below the cells' lowest transitions. The index is at 633 nm, from ε∞ in a finite field, with that spectrum's dispersion.", "check_against_measurements": {"summary": "Against measurements on dense films and bulk glasses of oxides and oxynitrides, this method's mean error, and its root-mean-square error in a change, were: density 1% low and 5% (45 cases); Young's modulus 18% low and 21% (29 cases); index 1% high and 3% (34 cases); dielectric constant κ 3% low and 37% (76 cases); Tauc gap 13% low and 23% (31 cases, and 1 with no value). Over amorphous materials of all sorts, they were 1% high and 2% for 50 bond lengths, and 1% high and 13% for 53 coordination numbers. No formation energy or thermal conductivity was compared.", "properties": {"density": {"bar": "met", "least_change_taken_as_resolved": "12%"}, "Young's modulus": {"bar": "missed, with an error in a change of 21% (23% among films), against a bar of 11% and 64% for predicting no change", "least_change_taken_as_resolved": "26%"}, "refractive index": {"bar": "missed, with an error in a change of 4.1% among films, against a bar of 3.5% and 19% for predicting no change", "least_change_taken_as_resolved": "7%"}, "dielectric constant κ": {"bar": "missed, with an error in a change of 37% (45% among films), against a bar of 15% and 90% for predicting no change", "least_change_taken_as_resolved": "57%"}, "Tauc gap": {"bar": "missed, with an error in a change of 23%, against a bar of 9% and 39% for predicting no change", "least_change_taken_as_resolved": "26%"}, "mean bond length": {"bar": "missed, with an error in a change of 2.7% among films, against a bar of 2% and 22% for predicting no change", "least_change_taken_as_resolved": "4%"}, "mean coordination number": {"bar": "missed, with an error in a change of 13% (15% among films), against a bar of 10% and 69% for predicting no change", "least_change_taken_as_resolved": "17%"}}}, "atoms_in_the_cell": {"Al": 25, "Hf": 7, "N": 27, "O": 31, "Si": 10}, "density_g_per_cm3": 4.409, "youngs_modulus_gpa": 184.68, "mean_coordination": 4.5, "mean_bond_length_angstrom": 1.872, "formation_energy_ev_per_atom": -2.292, "static_dielectric_constant": 9.884, "refractive_index": 1.947, "tauc_gap_ev": 4.318, "bulk_modulus_gpa": 135.672, "shear_modulus_gpa": 72.53, "electronic_dielectric_constant": 3.68, "hse06_gap_between_levels_at_gamma_ev": 4.375, "failures": [], "structure_from_the_learned_potential": {"cubic_cell_side_angstrom": 10.528, "positions_angstrom": {"Al": [[5.816, 9.07, 2.229], [5.612, 10.348, 5.137], [9.381, 7.202, 7.318], [4.299, 4.501, 3.966], [9.931, 6.878, 4.421], [1.862, 7.489, 3.687], [1.223, 4.191, 4.773], [2.82, 4.385, 1.81], [7.813, 6.982, 2.717], [1.535, 2.806, 7.208], [4.059, 2.499, 0.134], [6.553, 1.604, 10.52], [8.23, 4.424, 3.809], [1.888, 8.815, 8.469], [6.164, 2.73, 5.689], [8.115, 9.692, 8.73], [3.079, 0.164, 7.049], [4.372, 6.57, 1.781], [9.552, 5.413, 1.191], [1.745, 1.337, 1.907], [10.276, 7.589, 9.724], [4.577, 2.573, 8.207], [5.192, 5.355, 6.968], [4.866, 10.031, 9.705], [3.773, 5.606, 9.575]], "Hf": [[6.57, 4.058, 1.501], [9.262, 2.634, 9.008], [5.134, 8.081, 7.68], [6.893, 6.986, 9.973], [10.24, 0.012, 6.875], [2.044, 6.435, 6.609], [9.218, 2.202, 1.55]], "N": [[0.709, 7.379, 7.847], [1.703, 2.201, 5.173], [10.223, 3.851, 0.587], [3.256, 1.14, 2.937], [2.225, 5.279, 0.138], [6.422, 8.991, 9.101], [5.055, 1.317, 9.436], [4.827, 5.747, 5.198], [9.156, 6.078, 5.91], [9.943, 3.582, 4.903], [5.802, 10.482, 3.336], [10.517, 6.827, 0.802], [3.716, 6.291, 7.814], [2.606, 6.992, 2.12], [2.362, 2.781, 0.8], [0.279, 1.961, 2.794], [4.966, 6.644, 0.034], [3.674, 9.457, 8.338], [9.808, 0.358, 4.875], [4.592, 4.768, 2.156], [7.83, 3.095, 2.692], [7.677, 2.99, 10.357], [0.383, 8.414, 3.996], [7.283, 8.246, 1.418], [5.372, 2.161, 1.385], [9.423, 9.274, 10.241], [5.481, 8.572, 5.743]], "O": [[3.044, 1.892, 7.61], [1.361, 10.396, 1.003], [0.86, 10.212, 8.89], [5.084, 7.653, 3.109], [8.859, 4.031, 7.684], [6.919, 5.552, 3.219], [0.016, 1.91, 7.257], [1.606, 9.827, 6.686], [4.762, 10.002, 1.037], [2.517, 4.245, 3.55], [5.435, 3.589, 7.088], [7.473, 3.931, 5.426], [6.402, 1.086, 6.02], [7.817, 5.678, 0.798], [6.3, 6.344, 7.998], [8.787, 6.92, 8.972], [1.085, 6.047, 4.634], [9.326, 5.813, 3.018], [10.141, 1.341, 10.415], [8.461, 8.19, 3.961], [4.242, 3.841, 9.452], [1.764, 4.453, 6.509], [8.933, 8.962, 7.288], [9.237, 10.106, 2.333], [7.557, 0.346, 0.668], [3.871, 0.463, 5.486], [1.83, 8.01, 10.087], [3.063, 7.676, 4.995], [4.56, 2.85, 4.681], [1.01, 3.4, 8.877], [8.546, 0.807, 8.312]], "Si": [[1.653, 6.862, 0.731], [3.229, 1.685, 4.532], [1.252, 3.813, 10.414], [4.807, 0.82, 2.286], [9.648, 9.482, 3.819], [8.968, 4.4, 6.148], [8.37, 9.522, 1.072], [0.264, 10.393, 10.371], [4.711, 7.402, 4.773], [0.06, 1.887, 4.456]]}}, "structure_relaxed_by_dft": {"cubic_cell_side_angstrom": 10.506, "positions_angstrom": {"Al": [[5.817, 9.049, 2.238], [5.617, 10.331, 5.136], [9.355, 7.191, 7.291], [4.287, 4.497, 3.957], [9.91, 6.866, 4.388], [1.873, 7.527, 3.681], [1.222, 4.194, 4.757], [2.823, 4.335, 1.795], [7.8, 6.925, 2.657], [1.531, 2.803, 7.181], [4.042, 2.465, 0.127], [6.533, 1.61, 10.492], [8.233, 4.391, 3.801], [1.878, 8.8, 8.431], [6.15, 2.732, 5.68], [8.096, 9.676, 8.703], [3.073, 0.161, 7.031], [4.361, 6.559, 1.773], [9.539, 5.369, 1.186], [1.73, 1.325, 1.907], [10.282, 7.56, 9.697], [4.566, 2.563, 8.188], [5.173, 5.346, 6.953], [4.86, 10.0, 9.694], [3.764, 5.577, 9.557]], "Hf": [[6.547, 4.056, 1.502], [9.261, 2.669, 9.013], [5.129, 8.061, 7.67], [6.892, 6.962, 9.941], [10.206, 0.026, 6.894], [2.026, 6.437, 6.572], [9.155, 2.106, 1.571]], "N": [[0.696, 7.365, 7.824], [1.696, 2.203, 5.167], [10.171, 3.808, 0.55], [3.239, 1.108, 2.939], [2.215, 5.265, 0.165], [6.41, 8.98, 9.095], [5.04, 1.305, 9.412], [4.81, 5.741, 5.19], [9.144, 6.071, 5.883], [9.915, 3.581, 4.894], [5.805, 10.467, 3.336], [10.483, 6.804, 0.816], [3.698, 6.281, 7.802], [2.615, 7.046, 2.109], [2.345, 2.754, 0.793], [0.268, 1.959, 2.789], [4.971, 6.602, 0.03], [3.668, 9.433, 8.327], [9.763, 0.366, 4.878], [4.576, 4.758, 2.15], [7.806, 3.061, 2.688], [7.636, 3.013, 10.333], [0.384, 8.418, 4.008], [7.269, 8.239, 1.399], [5.353, 2.153, 1.383], [9.407, 9.249, 10.217], [5.492, 8.557, 5.738]], "O": [[3.034, 1.886, 7.591], [1.368, 10.361, 0.996], [0.856, 10.197, 8.86], [5.096, 7.629, 3.104], [8.83, 4.052, 7.681], [6.906, 5.507, 3.209], [0.003, 1.93, 7.231], [1.602, 9.801, 6.671], [4.765, 9.974, 1.04], [2.504, 4.229, 3.529], [5.409, 3.587, 7.07], [7.457, 3.921, 5.417], [6.392, 1.09, 6.041], [7.809, 5.702, 0.836], [6.294, 6.335, 7.968], [8.772, 6.908, 8.951], [1.1, 6.052, 4.61], [9.32, 5.76, 3.013], [10.133, 1.341, 10.392], [8.453, 8.145, 3.906], [4.221, 3.819, 9.441], [1.765, 4.456, 6.491], [8.895, 8.942, 7.257], [9.219, 10.1, 2.329], [7.581, 0.391, 0.687], [3.874, 0.458, 5.477], [1.775, 7.989, 10.048], [3.074, 7.683, 4.99], [4.553, 2.84, 4.66], [1.017, 3.407, 8.848], [8.556, 0.806, 8.31]], "Si": [[1.641, 6.858, 0.75], [3.218, 1.677, 4.525], [1.236, 3.794, 10.395], [4.799, 0.817, 2.291], [9.619, 9.471, 3.826], [8.948, 4.405, 6.142], [8.356, 9.506, 1.063], [0.265, 10.367, 10.343], [4.719, 7.392, 4.766], [0.048, 1.887, 4.454]]}}, "run_times": ["melt and quench on the learned potential PET-MAD-S 1.6 (with VASP's single points, to correct its pressure), 6 runs (98 to 100 atoms): 6,258 to 7,041 s each on 4 vCPUs (AMD EPYC, Intel Xeon).", "r²SCAN+rVV10 relaxation in VASP, 6 runs (98 to 100 atoms): 199 to 615 s each on 16 vCPUs (AMD EPYC, Intel Xeon).", "r²SCAN response to a field in VASP, 4 runs (100 atoms): 523 to 1,147 s each on 16 vCPUs (AMD EPYC, Intel Xeon).", "r²SCAN+rVV10 force constants in VASP, 4 runs (100 atoms): 520 to 780 s each on 16 vCPUs (AMD EPYC, Intel Xeon).", "r²SCAN+rVV10 elastic constants in VASP, 6 runs (98 to 100 atoms): 817 to 1,054 s each on 16 vCPUs (AMD EPYC).", "HSE06 levels in VASP, 4 runs (100 atoms): 136 to 187 s each on 16 vCPUs (AMD EPYC).", "r²SCAN optical spectrum in VASP, 4 runs (100 atoms): 518 to 714 s each on 16 vCPUs (AMD EPYC)."]}